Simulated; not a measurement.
{"formula": "Ba3V2O7", "space_group": "I4/mmm", "property": "a calculation that gave no result", "of": {"calculation": "a search for hops corrected in HSE06", "settings": {"ion": "Ba", "by": "vacancy", "directions": 1}}, "method": {"name": "a search for hops corrected in HSE06, for the crystal as relaxed in r²SCAN+U (U = 1 eV on V)", "program": "dft"}, "notes": ["The remaining notes are on the crystal's structure and ground state.", "r²SCAN+U can choose the wrong magnetic order, or give one to a crystal that really has none.", "A U can give moments to a compound with one d electron that really has none, as it does the metal SrVO₃, and VO₂, whose ions really pair."], "caution": "Some of these results are doubtful; see the notes after them.", "structure": {"cell": {"a": 4.03, "c": 20.74}, "sites": [["Ba", "2a", 0, 0, 0], ["Ba", "4e", 0, 0, 0.1796], ["V", "4e", 0, 0, 0.4054], ["O", "2b", 0, 0, 0.5], ["O", "4e", 0, 0, 0.3169], ["O", "8g", 0, 0.5, 0.0938]], "relaxed_in": "r²SCAN+U (U = 1 eV on V)", "starting_structure": "a calculated one from the Open Quantum Materials Database"}, "ground_state": {"method": "r²SCAN+U", "program": "dft", "energy_above_hull_meV_per_atom": 52, "magnetic_order": "antiferromagnetic"}, "notes_on_the_results": {"notes": ["Those differ slightly, which adds to the error of any difference between the runs, and can by itself fail a check.", "No barrier is given for Ba by vacancies, since in the saddle's supercell, atoms over 4.5 Å from the vacancy ended with their orbitals filled otherwise than in the perfect crystal. The search ran in the learned potential PET-OMat, in a supercell of 48 atoms that repeats every 8.1 Å, with the crystal's lattice held. The vacancy is made by removing Ba²⁺, against a uniform background charge. The lattice is r²SCAN+U's, and HSE06's own could give another barrier. r²SCAN+U by the DFT code ran first, and put the saddle that seems to limit the path at 2.23 eV above one form of the vacancy, which needn't be the lowest in r²SCAN+U, with no correction for the cell's size. That isn't HSE06's value. In PET-OMat the perfect supercell is slightly unstable: relaxed from small random shifts, its atoms end up to 0.10 Å from their sites, and its energy falls by 1.5 meV per atom, or 0.07 eV in all. The hops are those of the distorted supercell, with one of each kind standing for the rest. As the potential relaxes it, without DFT, the vacancy is lowest at Ba2. It is 0.97 eV higher at Ba1. Energies are counted from the vacancy's lowest form, and the potential's values, with the same correction for the cell's size, are in brackets. Those values and all of the potential's other figures below come from structures that the potential relaxed and DFT didn't. The vacancy's hops calculated in HSE06 are one from Ba2 to Ba2, of 4.08 Å, with its saddle at 2.33 eV (2.54); one from Ba2 to Ba2, of 4.03 Å along a, at 2.45 eV (2.69). The potential's own energies, on structures that it relaxed and DFT didn't, give 2.54 eV. Taken as they stand, DFT's give a path in the ab plane at 2.33 eV, which includes +0.17 eV for the cell's size, from structures that the potential relaxed and DFT didn't. That figure fails a check, so it may be far off, and doesn't count as a value. In the supercell the potential has 2.30 eV for the saddle that limits its own easiest path, and on the same structures, with no atom moved, a second potential, MACE-MPA-0, has 2.08 eV.", "The remaining notes are on the crystal's structure and ground state.", "The lowest calculated mixture of competing phases rests on the fitted energy of V, with which that metal's compounds are usually off by 0.1 eV for each of its atoms, and seldom by over 0.3. Alloys and other metal-rich compounds of V are left out in r²SCAN+U, and one of them might lower the mixture."]}, "run_times": {"this_calculation": ["HSE06 single point, 16 runs (9 k-points, spin-polarised): from 13 s (24 atoms) to 5.9 min (47 atoms, charged cell) on 16 vCPUs, summing to 54 min.", "r²SCAN+U single point (24 atoms, 9 k-points, spin-polarised): 11 s on 4 vCPUs (AMD EPYC).", "r²SCAN+U single point, 9 runs (47 atoms, 9 k-points, spin-polarised, charged cell): 41 s to 1.8 min each on 16 vCPUs (AMD EPYC), summing to 10 min.", "The learned potential PET-OMat, relaxations and nudged elastic bands for a vacancy's hops, then single points of the smaller cell in MACE-MPA-0 (47 atoms, at least 4 paths, minima and saddles relaxed again with 287 atoms): 20 min on 16 vCPUs (AMD EPYC).", "The learned potential PET-OMat, finite-difference Hessian to precondition DFT's steps, 3 runs (47 atoms): 24 to 31 s each on 4 vCPUs, summing to 83 s.", "r²SCAN+U single point, 14 runs (47 atoms, 9 k-points, spin-polarised, charged cell): 73 s to 4.8 min each on 16 vCPUs, summing to 33 min.", "Together these used 31 vCPU-hours."]}}